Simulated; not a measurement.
{"fragment": "SiHCl2", "formula": "SiHCl2", "covered_by": "iPr-amd*, 2 in the cell, or 1.3 a nm²", "abbreviations": {"iPr-amd": "N,N'-diisopropylacetamidinate, C8H17N2"}, "face": "CoSi(100)", "about": "Part of a network of reactions for the thermal atomic layer deposition of CoSi on itself. The slab was cut from the crystal at rev-vdW-DF2's lattice (a = 4.419 Å), and is 7.5 Å thick, with its lowest 50% of atoms held and Co and Si outermost. In rev-vdW-DF2 it had the lowest surface energy, by only 1 to 3%, of 29 endings of 6 low-index faces that aren't polar, each in its smallest cell, at chemical potentials midway between those of the film's equilibria with its two neighbouring solids. In rev-vdW-DF2's tests of this slab with Cl, CO and an adatom, a finer k-mesh than the energies' moved an energy of adsorption by up to 0.008 eV (0.5%), a wider cell (where the site was the same) by 0.005 eV (0.3%), and more held layers by 0.01 eV (0.7%), where the percentages are of those energies' mean size. The clean slab has no moment in rev-vdW-DF2, but r²SCAN+rVV10 has a magnetic state that is 20 meV an atom lower, which isn't used.", "method": "Plane-wave PAW DFT in our DFT code. rev-vdW-DF2 made the structures and vibrations, from starts that learned potentials proposed, and r²SCAN+rVV10, optB88-vdW and RPBE are single points on those structures. optB88-vdW is close kin to rev-vdW-DF2, so their agreement shows little. RPBE has no dispersion, so it binds large fragments too weakly, to the slab and to each other. A star marks what is adsorbed. Energies are electronic, with no zero-point energy unless they say so. PET-MAD ran with D3 dispersion. The slab is Co64Si64, with its lowest 64 atoms held, in a cell of 1.56 nm² by 25 Å, with a dipole correction. Its k-mesh is 2×2 shifted for structures and 2×2 shifted for energies, which are extrapolated from a Gaussian smearing of 0.2 eV. Each energy had a search for lower electronic states. rev-vdW-DF2's also tested for a magnet, and the other methods have spin only where it found one. In a bond or a structure the slab's atoms are marked (s) and the layer's (l), and z is from the slab's highest atom under the layer alone. Atoms count as bonded within 1.22 times the sum of their covalent radii plus 0.1 Å, and hollows of different stacking aren't told apart. Wavenumbers are with the slab held still, so by the reduced mass the stretch of a bond to one of its atoms is too low, by up to about half where that atom is much the lighter. The layer is held still too, so the stretch of a heavy atom's bond to one of its light atoms can be several times too low. The layer's copies are spectators, and whatever the equation names is added to them. Every structure has that same count, which stay whole on the slab but are arranged anew, and its energy is taken against the layer alone, as its own search arranged it, which needn't be the lowest way. What is added can squeeze the spectators into the rest of a small cell, which can cost more than on a wide face at this coverage. Only a metal atom that is added, bare or in a complex, may bond to spectators, and not if one of its ligands is their like. Any other bond to one counts as another species, and so as another step. Whether such a layer would form, or last at a process's temperature, isn't tested here.", "the_layer_alone_in_rev-vdW-DF2": {"copies_by_their_bonds": {"N to 1 Co; N to 1 Si": 2}}, "known_errors": ["Against 9 binding energies of H, O and small molecules on Ru, Rh and Ir, derived from measurements, the mean absolute error was 0.33 eV (29% of the mean size) in rev-vdW-DF2, 0.49 (43%) in r²SCAN+rVV10, 0.33 (29%) in optB88-vdW and 0.29 (25%) in RPBE. In rev-vdW-DF2, all of them were too strong. RPBE's error is mostly that of NH₃ and two alkanes, which it binds too weakly or not at all. In rev-vdW-DF2, 7 differences between them of over 0.2 eV (0.61 on average) were 25% off, and 100% had the right sign. So rev-vdW-DF2 missed our pass mark (0.2 eV and 25%, with differences under 50% off and 85% right in sign). Trends between faces are barely tested. No measured case had a halogen, a precursor or a large ligand, or was on Mo or a compound.", "That check is of clean faces. Among spectators only two values were checked, water's binding among O on Ru and CO's barrier to burning among O on Rh (with 0.44 of a layer, against the measured 0.5), and the mean absolute error was 0.18 eV (20% of the mean size) in rev-vdW-DF2, 0.33 (37%) in r²SCAN+rVV10, 0.18 (21%) in optB88-vdW and 0.27 (30%) in RPBE. These are too few for a pass.", "A lower arrangement may exist. A fragment that is no step's reactant has seldom had such a start.", "Of 161 random states and tops on covered faces, a search twice as long from another seed found one lower by over 0.1 eV for 29 (18%), by 1.12 eV at most, and only a higher one for 25. It found one for 1 of the 2 that had none.", "In 14 random cases with no spin in the narrower cells, VASP's r²SCAN+rVV10 gave the saddles' heights over their two ends within 0.008 eV of this program's on average (1.0% of their mean size), and 0.04 eV at worst."], "search": "The learned potential PET-MAD relaxed 72 starts, and then 32 changes to the lowest. Some were set aside, as it broke up (1 start). Another learned potential relaxed the lowest again. DFT relaxed 4 of the proposed structures.", "reaction": "2 HCl(g) + SiH4(g) → SiHCl2* + 2.5 H2(g)", "its_energy_eV": {"covered": {"rev-vdW-DF2": -3.36, "r²SCAN+rVV10": -3.67, "optB88-vdW": -3.28, "RPBE": -1.85, "range": "1.82 eV, 60% of their mean size (0.39 eV without RPBE)", "signs": "agree"}, "clean": {"rev-vdW-DF2": -3.11, "r²SCAN+rVV10": -3.41, "optB88-vdW": -2.99, "RPBE": -2.01}}, "rise_from_the_clean_face_eV": {"rev-vdW-DF2": -0.25, "r²SCAN+rVV10": -0.26, "optB88-vdW": -0.29, "RPBE": 0.16, "range": "0.45 eV, 187% of their mean size (0.04 eV without RPBE)", "signs": "differ, but only by RPBE's"}, "in_rev-vdW-DF2": {"bonded": "Cl to 1 Co; Si to 2 Co and 2 Si; H to 1 Co", "bonded_on_the_clean_face": "Si to 2 Co and 3 Si; H to 1 Co; Cl to 1 Co", "bonds_to_the_slab_Å": {"Cl1–Co(s)": [2.48], "Si2–Co(s)": [2.22, 2.26], "Si2–Si(s)": [2.76, 2.78], "H3–Co(s)": [1.58]}, "own_bonds_Å": {"Cl1–Si2": 2.27, "Si2–H3": 1.75, "Si2–Cl4": 2.11}, "bader_charge_e": -0.28, "bader_charges_e": {"Cl1": -0.67, "Si2": 1.54, "H3": -0.4, "Cl4": -0.75}, "work_function_eV": {"the_layer_alone": 3.44, "with_it": 3.63}, "wavenumbers_cm-1": "74 97 105 152 163 215 272 316 493 529 872 1671", "to_the_nearest_spectators_Å": ["Cl4–H(l) 2.71", "Cl1–H(l) 2.94"], "structure_Å": "Cl1 0.00 0.00 2.04; Si2 -0.64 -2.01 1.20; H3 -2.35 -1.74 1.44; Cl4 -0.29 -3.07 2.99; Co(s) 0.60 1.00 -0.15; Co(s) 0.10 -2.58 -0.86; Si(s) -1.02 -0.38 -0.99; Si(s) -1.50 -4.27 -0.18; Co(s) -2.43 -2.03 -0.11; H(l) 1.69 -4.86 3.47; H(l) 1.88 1.51 3.72"}, "notes": ["Some of the clean face's values are from a cell of another width."], "run_times": ["a search for a fragment's layers with the learned potential PET-MAD (236 atoms): 4,004 s on 16 vCPUs (AMD EPYC).", "anneals by molecular dynamics, and relaxations with a learned potential, and not DFT (182 atoms): 47 s on one shared H100.", "relaxations with a learned potential, and not DFT, 2 runs (182 to 186 atoms): 3 s each on one shared H100.", "rev-vdW-DF2 relaxation of a slab in our DFT code, 8 runs (182 to 186 atoms): 256 to 525 s each on 16 vCPUs (AMD EPYC, Intel Xeon).", "rev-vdW-DF2 single point on a slab in our DFT code, with a search for lower electronic states, 3 runs (182 to 186 atoms): 168 to 2,221 s each on 16 vCPUs (AMD EPYC, Intel Xeon).", "a search for a fragment's poses with the learned potential PET-MAD (132 atoms): 675 s on 16 vCPUs (AMD EPYC).", "a search for a fragment's poses among spectators with the learned potential PET-MAD (186 atoms): 1,110 s on 16 vCPUs (AMD EPYC).", "r²SCAN+rVV10 single point on a slab in our DFT code, with a search for lower electronic states, 2 runs (182 to 186 atoms): 242 to 472 s each on 16 vCPUs (AMD EPYC).", "optB88-vdW single point on a slab in our DFT code, with a search for lower electronic states, 2 runs (182 to 186 atoms): 53 to 71 s each on 16 vCPUs (AMD EPYC).", "RPBE single point on a slab in our DFT code, with a search for lower electronic states, 2 runs (182 to 186 atoms): 43 to 44 s each on 16 vCPUs (AMD EPYC).", "rev-vdW-DF2 force constants of an adsorbate by finite differences in our DFT code (186 atoms): 826 s on 16 vCPUs (AMD EPYC)."]}